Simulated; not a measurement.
{"defect": "interstitial Ga", "place": "2.4 Å into the amorphous InGaZnO₄ from interface 2, amorphous InGaZnO₄ over amorphous Al₂O₃", "stack": "amorphous Al₂O₃ on amorphous InGaZnO₄", "series": ["interstitial Ga in a stack of amorphous Al₂O₃ on amorphous InGaZnO₄, by its depth at interface 2, amorphous InGaZnO₄ over amorphous Al₂O₃"], "model": "The clean cell has 270 atoms and is 11.0 × 11.0 Å in the plane. It repeats 14 Å of amorphous InGaZnO₄ and 11 Å of amorphous Al₂O₃, with no vacuum. The periodic stack has 14 Å of amorphous InGaZnO₄ and 11 Å of amorphous Al₂O₃, with two abrupt interfaces and no hydrogen. Both glasses were melted and quenched together, with walls to keep their cations from mixing, on the learned potential NEP89, and then annealed on the learned potential PET-MAD, while a restraint kept the layers from polarising along the normal. This one was chosen from 8 that r²SCAN relaxed, by their energies, gaps, built-in fields and odd coordinations. r²SCAN aged it by keeping whichever of 630 local disturbances lowered it, and relaxed its atoms and its period at a fixed area. The disorder of so small a cell leaves a built-in field of about 0.4 V/nm in the amorphous InGaZnO₄, in r²SCAN. It is one model of many possible local structures.", "method": "Plane-wave PAW DFT in our DFT code, with waves that fade out about a cutoff of 510 eV and end at 561, the one k-point (¼, ¼, ¼) and 0.01 eV of Gaussian smearing. The meta-GGA r²SCAN and the screened hybrid HSE06 each relaxed all the atoms, at a fixed lattice. The learned potential PET-MAD, which knows no charge, relaxed 82 starts near this site and proposed 32 forms. Rough neutral single points, and then the relaxed states' orbitals, suggested which charges could be stable with the Fermi level between about -0.1 and 2.9 eV on HSE06's scale below. No charge past ±4 was tried, nor past ±2 in a cell that differs from the clean one only by an O atom or an added H. r²SCAN relaxed the likeliest forms, and some that were built by rule, with the charge +3, +2, +1 or 0. In each charge that it held, it also relaxed any new form among the lowest two that another learned potential found from those forms and 32 or more distortions. That search had two rounds, whose starts and forms are counted together, repeats included. The second had more and other distortions, and handed up to twice as many forms to r²SCAN. In the end, in the model of the images, one Gaussian and its dipole were replaced, unless that gave a lower energy, by three Gaussian charges of either sign, at the defect's centre and 4 Å above and below it, which add up to its own and are fitted to the far atoms' potential. The forms were then ranked again. HSE06 relaxed the lowest of them and further starts, with the charge +3, +2, +1 or 0. Each charge's lowest state was then solved again, in every functional, with a free spin and a search for lower electronic states. A charge counts only if it stays at the defect. Its periodic images are removed by this study's own solution of Komsa and Pasquarello's model, with a Gaussian charge and a fitted dipole between layers of calculated permittivity, lined up at the far atoms. As a check, HSE06 relaxed each state again in a cell of twice the area, without that search. A layer's band edges are calculated apart, in the same functional on a k-mesh, and lined up by the potential at its inner atoms. They are the bulk material's, and lack a thin layer's confinement, though a monolayer's are those of the lone sheet. A crystal's have r²SCAN's shift from spin–orbit coupling, which nothing else has, and a glass's lie in the tails of its bands. No energy has vibrations or temperature.", "known_errors": "Against 10 measured levels of dangling bonds at Si and SiC under SiO₂, HSE06 was 0.58 eV off on average (28% of the gap). That failed our check, as it did no better between like cases than predicting no change. On Si its +1/0 levels were on average 0.31 eV too low (28%), and its 0/−1 levels 0.13 eV too high (12%). On SiC those of a C adatom over a second-layer C, which may not be the measured centre, were 2.01 eV too high (62%). Against 46 measured levels of main-group defects in bulk crystals, placed in the middle of such stacks' channels, HSE06 gave a value for 43, and was 0.13 eV off on average (7% of the gap). That missed our marks, but beat predicting no change between like cases. Against 24 measured levels of transition metals placed likewise, HSE06 was 0.18 eV off on average (13% of the gap). That passed our check. Against 9 measured levels in insulators, which are less surely assigned, HSE06 gave a value for 7, and was 0.54 eV off on average (8% of the insulator's calculated gap), mostly too low. That missed our marks, but beat predicting no change between like cases. Against 36 measured valence offsets at insulators, HSE06 was 0.73 eV off on average (36% of their size), mostly too low. That missed our marks, but beat predicting no change between like cases. HSE06's isotropic hyperfine couplings were a median of 22% from 9 measured ones. That missed our marks, but beat predicting no change between like cases. This stack's HSE06 barrier for holes from amorphous InGaZnO₄ into amorphous Al₂O₃, as a mean over its interfaces, is 1.21 eV (127%) under one laboratory's measurement, and has the opposite sign, so which side's band edge is the higher is probably wrong here. A 4×4 k-mesh moved r²SCAN's formation energies of seven defects by up to 0.03 eV (about 1%) in a stack on Si that is 12 Å wide, and a Si vacancy's by 0.18 eV (about 5%) in one of 11 Å. The search for forms had one round unless the method says two, and it can miss a lower one, above all in a glass. After one round, a harder search put some charge over 0.1 eV lower in r²SCAN in 18 of 70 random defects, by 0.55 eV on average (19% of those formation energies) and up to 1.3. After two, a third round did so in 8 of 50 others, by 0.47 eV on average (23% of those formation energies) and up to 1.0. A state with fewer than two unpaired electrons had our DFT code's light search for lower electronic states, and its standard one lowered none of 180 such states. In 139 defects, VASP's r²SCAN levels on the same structures differed by 0.02 eV on average (0.8% of the first layer's HSE06 gap).", "notes": ["In HSE06 these atoms have left their sites in the clean stack, by up to 1.7 Å: in charge +2 and +1, O67. The energies and levels of such a charge include that rearrangement.", "A level within about 1 eV of an edge of amorphous InGaZnO₄ may be that of a carrier which the glass traps by itself, beside the defect.", "In HSE06 the valence band of amorphous Al₂O₃ reaches into the gap of amorphous InGaZnO₄, to 0.11 eV, so a level or a Fermi level under that lies in that band."], "conventions": "Edges, levels and orbitals count from each functional's own valence edge of amorphous InGaZnO₄, where that layer comes nearest to the defect. A formation energy has the Fermi level there, and exchanges atoms with α-Ga. A solid element has its r²SCAN structure, a dense k-mesh, and no spin unless it's Cr, Mn, Fe, Co or Ni. A hybrid's energy for a metal is a doubtful zero, as the program often warned there of an unstable state, and its search lowered Co and Ni by 0.1 to 0.3 eV an atom. Atoms keep their numbers in the clean stack. The near atoms' places count from the defect's centre, with z across the layers. Each is at its periodic image nearest that, so a bond may cross the cell's edge. An IAO charge is an atom's charge in our DFT code's intrinsic atomic orbitals. A distortion includes any shift of whole layers against each other, which so small a cell can exaggerate.", "band_edges_eV": {"HSE06": {"amorphous InGaZnO₄": {"valence": 0.0, "conduction": 2.62}, "amorphous Al₂O₃": {"valence": 0.11, "conduction": 5.54}}, "HISS": {"amorphous InGaZnO₄": {"valence": 0.0, "conduction": 3.55}, "amorphous Al₂O₃": {"valence": 0.04, "conduction": 6.55}}, "TASK": {"amorphous InGaZnO₄": {"valence": 0.0, "conduction": 2.47}, "amorphous Al₂O₃": {"valence": 0.0, "conduction": 6.12}}, "r²SCAN": {"amorphous InGaZnO₄": {"valence": 0.0, "conduction": 1.51}, "amorphous Al₂O₃": {"valence": 0.08, "conduction": 4.45}}}, "lowest held charges as the Fermi level rises through the gap of amorphous InGaZnO₄": {"HSE06": ["+3", "+1"], "HISS": ["+3", "+1"], "TASK": ["+3", "+1"], "r²SCAN": ["+3", "+1"]}, "charge_transition_levels": [{"charges": "+3/+2", "eV": {"HSE06": 2.24, "HISS": 2.65, "TASK": 1.79, "r²SCAN": 1.42}, "against amorphous InGaZnO₄": {"in the gap": ["HSE06", "HISS", "TASK", "r²SCAN"]}, "in_HSE06": {"both_charges_can_be_the_lowest": false, "mass_weighted_distortion_angstrom_root_u": 19.7, "note": "The two charges differ in their bonds, so the distortion and any relaxation energy include that rebonding, which may have a barrier.", "from the edges of amorphous InGaZnO₄, eV": {"over_valence": 2.24, "under_conduction": 0.38}, "from the edges of amorphous Al₂O₃, eV": {"over_valence": 2.13, "under_conduction": 3.3}, "at the fixed atoms of charge +2": {"vertical_level_eV": 1.07, "relaxation_energy_eV": 1.18}, "eV in a cell of twice the area": 2.22}}, {"charges": "+3/+1", "eV": {"HSE06": 2.13, "HISS": 2.59, "TASK": 1.58, "r²SCAN": 1.31}, "against amorphous InGaZnO₄": {"in the gap": ["HSE06", "HISS", "TASK", "r²SCAN"]}, "in_HSE06": {"both_charges_can_be_the_lowest": true, "mass_weighted_distortion_angstrom_root_u": 21.0, "note": "The two charges differ in their bonds, so the distortion and any relaxation energy include that rebonding, which may have a barrier.", "from the edges of amorphous InGaZnO₄, eV": {"over_valence": 2.13, "under_conduction": 0.5}, "from the edges of amorphous Al₂O₃, eV": {"over_valence": 2.02, "under_conduction": 3.42}, "eV in a cell of twice the area": 2.13}}, {"charges": "+2/+1", "eV": {"HSE06": 2.01, "HISS": 2.52, "TASK": 1.37, "r²SCAN": 1.2}, "against amorphous InGaZnO₄": {"in the gap": ["HSE06", "HISS", "TASK", "r²SCAN"]}, "in_HSE06": {"both_charges_can_be_the_lowest": false, "mass_weighted_distortion_angstrom_root_u": 6.2, "note": "The two charges differ in their bonds, so the distortion and any relaxation energy include that rebonding, which may have a barrier.", "from the edges of amorphous InGaZnO₄, eV": {"over_valence": 2.01, "under_conduction": 0.61}, "from the edges of amorphous Al₂O₃, eV": {"over_valence": 1.91, "under_conduction": 3.53}, "at the fixed atoms of charge +1": {"vertical_level_eV": 1.06, "relaxation_energy_eV": 0.96}, "eV in a cell of twice the area": 2.04}}], "U = E(q+1) + E(q−1) − 2E(q), in eV, by q": {"+2": {"HSE06": -0.23, "HISS": -0.13, "TASK": -0.42, "r²SCAN": -0.22}}, "charge_states": [{"charge": "+3", "formation_energy_eV": {"HSE06": -7.14, "HISS": -8.81, "r²SCAN": -4.64}, "in_HSE06": {"net_spin_moment_mu_B": 0, "atoms": [{"atom": "Ga271", "bonds_angstrom": {"O121": 1.785, "O135": 1.822, "O256": 1.829, "O231": 1.986}, "bond_angles_degrees": [86.0, 97.8, 105.5, 113.2, 113.8, 134.8], "iao_charge": 1.07}, {"atom": "Ga5", "bonds_angstrom": {"O257": 1.793, "O89": 1.907, "O73": 1.925, "O118": 1.983}, "bond_angles_degrees": [86.1, 86.2, 92.2, 99.3, 118.5, 155.2], "iao_charge": 1.14, "iao_charge_in_the_clean_stack": 1.09}, {"atom": "O96", "bonds_angstrom": {"Ga19": 1.807, "Al143": 1.941, "Ga9": 1.978}, "bond_angles_degrees": [90.1, 115.8, 126.7], "iao_charge": -0.79, "iao_charge_in_the_clean_stack": -0.8}, {"atom": "O121", "bonds_angstrom": {"Ga271": 1.785, "Zn58": 1.947, "Zn48": 1.993}, "bond_angles_degrees": [109.0, 118.5, 132.5], "iao_charge": -1.06, "iao_charge_in_the_clean_stack": -1.01}, {"atom": "O135", "bonds_angstrom": {"Al181": 1.761, "Ga271": 1.822}, "bond_angles_degrees": [127.5], "iao_charge": -0.82, "iao_charge_in_the_clean_stack": -0.86}, {"atom": "Ga9", "bonds_angstrom": {"O128": 1.858, "O93": 1.872, "O96": 1.978, "O89": 2.075, "O92": 2.175}, "iao_charge": 1.09, "iao_charge_in_the_clean_stack": 1.07}, {"atom": "O97", "bonds_angstrom": {"Al170": 1.792, "Al187": 1.828, "Al165": 1.83}, "bond_angles_degrees": [94.9, 110.2, 128.4], "iao_charge": -0.9, "iao_charge_in_the_clean_stack": -0.84}, {"atom": "In25", "bonds_angstrom": {"O106": 2.12, "O225": 2.129, "O229": 2.174, "O122": 2.177}, "bond_angles_degrees": [78.4, 90.5, 93.5, 115.7, 115.7, 128.2], "iao_charge": 1.34, "iao_charge_in_the_clean_stack": 1.31}], "new_bonds_angstrom": {"Ga5–O73": 1.92, "Ga5–O118": 1.98, "Ga9–O96": 1.98, "In21–O72": 2.16, "In34–O110": 2.2, "In39–O117": 2.18, "O121–Ga271": 1.78, "O135–Ga271": 1.82, "Al170–O222": 2.28, "O231–Ga271": 1.99, "O256–Ga271": 1.83}, "broken_bonds_angstrom": {"Ga5–O96": 2.74, "Ga5–O121": 3.9, "Ga5–O135": 2.3, "Ga9–O97": 2.8, "In25–O117": 2.81, "In32–O135": 2.67, "In34–O121": 2.86, "In34–O256": 3.52, "In39–O72": 2.95, "Al165–O222": 2.63}, "largest_move_of_a_host_atom_angstrom": {"within 5 Å": 1.44, "beyond": 0.64}, "included_correction_for_periodic_images_eV": 0.92, "near_atoms_angstrom": {"Ga271": [-0.08, 0.36, 0.15], "O121": [0.52, -1.1, 0.99], "O135": [-0.18, 0.18, -1.66], "O256": [-1.85, 0.7, 0.47], "O231": [0.29, 1.87, 1.39], "Zn48": [2.5, -1.22, 0.76], "Zn58": [-0.77, -2.26, 1.87], "In32": [-2.8, 0.53, -1.34], "Al181": [0.6, 1.18, -2.88], "O257": [-2.4, -1.54, -1.4], "Ga5": [-1.03, -1.77, -2.53], "In34": [0.42, 0.75, 3.17], "In35": [-1.68, 2.88, 0.99], "Zn42": [-2.91, 0.03, 1.99], "O93": [2.81, -1.79, -1.18], "O114": [1.56, 2.41, -2.11], "O67": [2.18, -0.16, 3.01], "O89": [0.63, -2.5, -3.11], "O96": [0.07, -3.93, -1.25], "Ga9": [1.91, -3.34, -1.71], "O73": [-0.95, -0.66, -4.1], "Ga19": [-0.07, -4.96, 0.22], "O118": [-1.86, -3.38, -3.33], "O128": [2.9, -4.45, -0.6], "Al143": [-0.21, -4.48, -3.09], "O92": [1.54, -5.12, -2.91], "O97": [3.26, -3.51, -4.15], "Al170": [4.91, -2.87, -3.85], "Al165": [2.73, -3.09, -5.86], "Al187": [2.72, -5.25, -4.24], "O106": [1.88, -4.88, 11.31], "O122": [1.81, 4.3, -11.78], "O225": [3.48, 3.01, 12.14], "O229": [4.45, -5.14, -11.45], "In25": [3.31, 5.1, 12.5]}}, "change of HSE06's formation energy in a cell of twice the area, eV": -0.02, "higher_forms_without_the_electronic_search": {"r²SCAN": [{"eV_higher": 0.15, "net_spin_moment_mu_B": 0, "new_bonds_angstrom": {"In21–O72": 2.19, "In34–O110": 2.12, "In39–O117": 2.19, "O121–Ga271": 1.88, "O135–Ga271": 1.83, "O231–Ga271": 1.89, "O256–Ga271": 1.84}, "broken_bonds_angstrom": {"In25–O117": 2.78, "In32–O135": 2.53, "In34–O121": 3.68, "In34–O256": 3.53, "In39–O72": 2.95}}, {"eV_higher": 0.78, "net_spin_moment_mu_B": 0, "new_bonds_angstrom": {"In21–O72": 2.24, "In33–O242": 2.32, "In39–O117": 2.21, "O67–Ga271": 1.9, "O76–Ga271": 1.93, "O77–Ga271": 2.06, "O203–Ga271": 1.94, "O231–Ga271": 1.94}, "broken_bonds_angstrom": {"In25–O117": 2.68, "In26–O76": 2.81, "In30–O242": 2.79, "In33–O67": 2.86, "In39–O72": 3.07}}]}}, {"charge": "+2", "formation_energy_eV": {"HSE06": -4.9, "HISS": -6.16, "r²SCAN": -3.22}, "in_HSE06": {"net_spin_moment_mu_B": 1, "atoms": [{"atom": "Ga271", "bonds_angstrom": {"O67": 1.794, "O135": 1.822, "O256": 1.833, "O121": 1.866}, "bond_angles_degrees": [92.0, 95.3, 100.4, 112.4, 119.2, 136.1], "iao_charge": 1.02}, {"atom": "In34", "bonds_angstrom": {"O231": 2.043, "O195": 2.05, "O67": 2.109, "O110": 2.416, "In21": 2.811}, "iao_charge": 0.95, "iao_charge_in_the_clean_stack": 1.12}, {"atom": "Ga5", "bonds_angstrom": {"O257": 1.814, "O121": 1.875, "O96": 1.887, "O89": 1.902}, "bond_angles_degrees": [82.0, 94.0, 100.6, 112.8, 119.1, 139.4], "iao_charge": 1.13, "iao_charge_in_the_clean_stack": 1.09}, {"atom": "O135", "bonds_angstrom": {"Al181": 1.742, "Ga271": 1.822, "In32": 2.259}, "bond_angles_degrees": [94.6, 122.6, 134.7], "iao_charge": -0.83, "iao_charge_in_the_clean_stack": -0.86}, {"atom": "In21", "bonds_angstrom": {"O265": 2.116, "O72": 2.121, "O203": 2.156, "O110": 2.204, "O237": 2.215, "In34": 2.811}, "iao_charge": 1.06, "iao_charge_in_the_clean_stack": 1.21}, {"atom": "O67", "bonds_angstrom": {"Ga271": 1.794, "Zn48": 1.982, "In34": 2.109}, "bond_angles_degrees": [97.8, 108.4, 137.7], "iao_charge": -0.91, "iao_charge_in_the_clean_stack": -0.89}, {"atom": "In25", "bonds_angstrom": {"O225": 2.114, "O106": 2.116, "O122": 2.181, "O229": 2.192}, "bond_angles_degrees": [77.4, 90.3, 92.3, 111.8, 122.2, 125.1], "iao_charge": 1.33, "iao_charge_in_the_clean_stack": 1.31}, {"atom": "O117", "bonds_angstrom": {"Ga8": 1.873, "In39": 2.258, "In31": 2.313}, "bond_angles_degrees": [85.8, 111.5, 125.1], "iao_charge": -0.82, "iao_charge_in_the_clean_stack": -0.82}], "new_bonds_angstrom": {"In21–In34": 2.81, "In21–O72": 2.12, "In33–O242": 2.29, "In34–O110": 2.42, "In39–O117": 2.26, "Zn48–O67": 1.98, "O67–Ga271": 1.79, "O121–Ga271": 1.87, "O135–Ga271": 1.82, "O256–Ga271": 1.83}, "broken_bonds_angstrom": {"Ga5–O135": 2.67, "In21–O67": 3.79, "In25–O117": 2.52, "In33–O67": 3.84, "In34–O121": 4.05, "In34–O256": 3.4, "In39–O72": 3.06, "Zn48–O121": 2.6}, "largest_move_of_a_host_atom_angstrom": {"within 5 Å": 1.49, "beyond": 0.56}, "hirshfeld_spins": {"In34": 0.27, "In21": 0.13, "O110": 0.09, "O67": 0.07}, "hyperfine_couplings_MHz": [{"atom": "In34", "isotope": "In-115", "isotropic": 3434.5, "principal_values": [3357.1, 3362.1, 3584.3]}, {"atom": "In21", "isotope": "In-115", "isotropic": 971.7, "principal_values": [932.9, 935.3, 1046.9]}, {"atom": "O110", "isotope": "O-17", "isotropic": -131.4, "principal_values": [-160.1, -117.5, -116.6]}, {"atom": "O67", "isotope": "O-17", "isotropic": -92.1, "principal_values": [-111.4, -82.5, -82.3]}], "localised_orbitals": [{"eV": 1.42, "spin": "up", "filling": 1.0, "share_on_the_near_atoms": 0.37, "largest_shares": {"In34": 0.24, "In21": 0.11, "O110": 0.1, "O67": 0.08}}], "included_correction_for_periodic_images_eV": 0.34, "near_atoms_angstrom": {"Ga271": [0.02, 0.04, 0.1], "O135": [-0.29, 0.36, -1.67], "O121": [0.11, -1.82, 0.09], "O256": [-1.64, 0.65, 0.57], "O67": [1.39, 0.27, 1.24], "Ga5": [-0.64, -2.28, -1.57], "Zn48": [2.58, -1.14, 0.51], "In32": [-2.53, 0.49, -1.44], "Zn58": [-0.87, -2.39, 1.66], "O257": [-2.32, -1.64, -1.36], "Al181": [0.58, 1.2, -2.93], "In34": [0.6, 0.83, 3.11], "O231": [-0.07, 2.57, 2.28], "In35": [-1.7, 2.83, 1.06], "Zn42": [-2.86, 0.01, 1.96], "O114": [1.62, 2.41, -2.22], "O93": [2.98, -1.66, -1.35], "O89": [0.67, -2.5, -2.94], "O195": [-1.01, -0.21, 3.85], "O96": [-0.33, -4.13, -1.35], "O203": [2.8, 3.03, 3.27], "In21": [3.0, 1.29, 4.51], "O110": [1.0, 1.74, 5.31], "O265": [4.68, 0.97, 3.27], "O237": [3.43, -0.85, 4.92], "O72": [4.18, 1.87, 6.17], "In39": [3.44, 4.18, 8.04], "In31": [3.16, -4.01, 9.36], "O117": [4.1, 4.99, 10.04], "O106": [1.82, -4.84, 11.34], "O122": [1.79, 4.3, -11.81], "Ga8": [-5.11, 5.22, 10.57], "O225": [3.48, 2.97, 12.22], "O229": [4.46, -5.15, -11.55], "In25": [3.28, 5.06, 12.42]}}, "change of HSE06's formation energy in a cell of twice the area, eV": -0.04}, {"charge": "+1", "formation_energy_eV": {"HSE06": -2.89, "HISS": -3.64, "r²SCAN": -2.02}, "in_HSE06": {"net_spin_moment_mu_B": 0, "atoms": [{"atom": "Ga271", "bonds_angstrom": {"O67": 1.768, "O135": 1.818, "O256": 1.832, "O121": 1.863}, "bond_angles_degrees": [92.8, 97.3, 102.5, 112.1, 119.5, 131.7], "iao_charge": 1.02}, {"atom": "Ga5", "bonds_angstrom": {"O257": 1.814, "O121": 1.872, "O96": 1.881, "O89": 1.911}, "bond_angles_degrees": [82.6, 93.6, 100.4, 110.4, 121.9, 139.4], "iao_charge": 1.12, "iao_charge_in_the_clean_stack": 1.09}, {"atom": "O135", "bonds_angstrom": {"Al181": 1.735, "Ga271": 1.818, "In32": 2.233}, "bond_angles_degrees": [93.7, 126.0, 130.8], "iao_charge": -0.84, "iao_charge_in_the_clean_stack": -0.86}, {"atom": "In21", "bonds_angstrom": {"O72": 2.159, "O265": 2.167, "O203": 2.19, "O110": 2.258, "O237": 2.303, "In34": 2.693}, "iao_charge": 0.96, "iao_charge_in_the_clean_stack": 1.21}, {"atom": "O67", "bonds_angstrom": {"Ga271": 1.768, "Zn48": 1.945, "In34": 2.128}, "bond_angles_degrees": [102.2, 108.3, 124.0], "iao_charge": -0.93, "iao_charge_in_the_clean_stack": -0.89}, {"atom": "In33", "bonds_angstrom": {"O247": 2.041, "O75": 2.08, "O237": 2.188, "O243": 2.304, "O242": 2.345}, "iao_charge": 1.07, "iao_charge_in_the_clean_stack": 1.1}, {"atom": "In34", "bonds_angstrom": {"O231": 2.095, "O195": 2.105, "O67": 2.128, "In21": 2.693}, "bond_angles_degrees": [85.9, 100.2, 107.6, 107.8, 123.1, 123.1], "iao_charge": 0.74, "iao_charge_in_the_clean_stack": 1.12}, {"atom": "O121", "bonds_angstrom": {"Ga271": 1.863, "Ga5": 1.872, "Zn58": 1.93}, "bond_angles_degrees": [102.6, 106.4, 117.2], "iao_charge": -0.96, "iao_charge_in_the_clean_stack": -1.01}], "new_bonds_angstrom": {"In21–In34": 2.69, "In21–O72": 2.16, "In33–O242": 2.34, "In39–O117": 2.3, "Zn48–O67": 1.94, "O67–Ga271": 1.77, "O121–Ga271": 1.86, "O135–Ga271": 1.82, "O256–Ga271": 1.83}, "broken_bonds_angstrom": {"Ga5–O135": 2.71, "In21–O67": 3.91, "In33–O67": 3.97, "In34–O121": 3.94, "In34–O256": 3.44, "In39–O72": 3.13, "Zn48–O121": 2.67}, "largest_move_of_a_host_atom_angstrom": {"within 5 Å": 1.7, "beyond": 0.55}, "localised_orbitals": [{"eV": 1.39, "spin": "both", "filling": 1.0, "share_on_the_near_atoms": 0.37, "largest_shares": {"In34": 0.25, "In21": 0.12, "O110": 0.09, "O237": 0.08}}], "included_correction_for_periodic_images_eV": 0.09, "near_atoms_angstrom": {"Ga271": [0.0, 0.0, 0.0], "O67": [1.42, 0.31, 1.0], "O135": [-0.34, 0.34, -1.75], "O256": [-1.64, 0.63, 0.53], "O121": [0.09, -1.86, 0.04], "Zn48": [2.62, -1.13, 0.48], "Ga5": [-0.68, -2.35, -1.59], "In32": [-2.55, 0.48, -1.45], "Zn58": [-0.83, -2.41, 1.65], "In34": [0.77, 0.66, 3.0], "O257": [-2.35, -1.66, -1.38], "Al181": [0.58, 1.2, -2.94], "O231": [-0.01, 2.47, 2.27], "In35": [-1.64, 2.8, 1.06], "Zn42": [-2.78, 0.01, 2.0], "O114": [1.63, 2.38, -2.21], "O93": [3.0, -1.63, -1.38], "O89": [0.66, -2.51, -2.94], "O195": [-0.98, -0.2, 3.8], "O243": [0.32, -2.91, 3.15], "O96": [-0.32, -4.18, -1.36], "O247": [3.19, -2.4, 1.86], "In33": [2.47, -2.33, 3.77], "O203": [2.91, 3.1, 3.32], "In21": [2.94, 1.24, 4.48], "O265": [4.74, 0.99, 3.31], "O110": [1.08, 1.89, 5.6], "O237": [3.58, -0.91, 5.0], "O75": [1.4, -2.55, 5.54], "O242": [3.61, -4.22, 4.55], "O72": [4.2, 1.86, 6.12]}}, "change of HSE06's formation energy in a cell of twice the area, eV": -0.02, "higher_forms_without_the_electronic_search": {"r²SCAN": [{"eV_higher": 0.04, "net_spin_moment_mu_B": 0, "new_bonds_angstrom": {"In21–In34": 2.81, "In21–O72": 2.15, "In33–In34": 3.03, "In39–O117": 2.33, "Zn48–O67": 1.97, "O67–Ga271": 1.77, "O121–Ga271": 1.87, "O135–Ga271": 1.82, "O256–Ga271": 1.84}, "broken_bonds_angstrom": {"Ga5–O135": 2.65, "In21–O67": 3.96, "In33–O67": 3.61, "In34–O121": 3.9, "In34–O256": 3.4, "In39–O72": 2.99, "Zn48–O121": 2.59}}, {"eV_higher": 0.29, "net_spin_moment_mu_B": 0, "new_bonds_angstrom": {"In21–O72": 2.2, "In34–O110": 2.46, "In34–Ga271": 2.74, "In39–O117": 2.35, "O121–Ga271": 1.99, "O135–Ga271": 1.91, "O256–Ga271": 1.93}, "broken_bonds_angstrom": {"In34–O121": 3.65, "In34–O256": 3.13, "In39–O72": 2.97}}, {"eV_higher": 1.21, "net_spin_moment_mu_B": 0, "new_bonds_angstrom": {"In22–Ga271": 2.9, "In28–O99": 2.13, "In34–Ga271": 3.05, "Zn55–O65": 2.19, "O76–Ga271": 1.97, "O77–Ga271": 1.98, "O82–Al176": 2.17, "O114–Ga271": 2.17, "Al187–O249": 2.19}, "broken_bonds_angstrom": {"Ga17–O131": 2.62, "In22–O65": 2.76, "In22–O77": 3.12, "In28–O76": 3.56, "O82–Al149": 2.57, "O99–Al155": 2.99}}, {"eV_higher": 1.61, "net_spin_moment_mu_B": 0, "new_bonds_angstrom": {"In34–Ga271": 2.76, "In39–O117": 2.42, "O76–Ga271": 1.99, "O77–Ga271": 2.07, "O114–Ga271": 2.2}, "broken_bonds_angstrom": {"In22–O77": 2.65, "In39–O72": 3.03, "Zn48–O76": 2.74}}]}}], "charges_tried_and_not_held": {"HSE06": {"0": "an electron lay in the stack's own empty states, wholly or in part"}, "r²SCAN": {"0": "an electron lay in the stack's own empty states, wholly or in part"}}, "agreement_of_the_functionals": {"formation_energies_of_one_sign": "3 of 3"}, "run_times": ["r²SCAN relaxation in our DFT code (270 atoms): 71 s on 16 vCPUs (AMD EPYC).", "search of the defect's forms with the learned potential PET-MAD, 2 runs (271 atoms): 320 to 583 s each on 16 vCPUs (AMD EPYC).", "r²SCAN single point with a search for lower states in our DFT code (270 atoms): 135 s on 16 vCPUs (AMD EPYC).", "r²SCAN rough single points on the proposed forms in our DFT code, 5 runs (271 atoms): 150 to 163 s each on 16 vCPUs (AMD EPYC 9755, Intel Xeon 6975P-C).", "r²SCAN relaxation in our DFT code, 25 runs (270 to 271 atoms): 13 to 29 s each on one H100.", "relaxations with a learned potential, and not DFT, 5 runs (271 atoms): 8 to 24 s each on one shared H100.", "r²SCAN single point with a search for lower states in our DFT code, 4 runs (271 atoms): 14 to 29 s each on one H100.", "HSE06 relaxation in our DFT code (270 atoms): 19 s on one H200.", "HSE06 single point with a search for lower states in our DFT code (270 atoms): 35 s on one H200.", "HSE06 relaxation in our DFT code, 7 runs (271 to 541 atoms): 20 to 85 s each on one H100.", "HSE06 single point with a search for lower states in our DFT code, 5 runs (271 atoms): 37 to 61 s each on one H100.", "HISS single point with a search for lower states in our DFT code, 4 runs (270 to 271 atoms): 58 to 74 s each on one H100.", "TASK single point with a search for lower states in our DFT code, 3 runs (271 atoms): 13 to 20 s each on one H100.", "TASK single point with a search for lower states in our DFT code (270 atoms): 129 s on 16 vCPUs (AMD EPYC).", "HSE06 relaxation in our DFT code (540 atoms): 555 s on 60 vCPUs (Intel Xeon)."]}